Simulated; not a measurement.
{"formula": "CsReCl6", "space_group": "R-3", "property": "magnetic ground state among collinear orders", "method": {"name": "r²SCAN+rVV10", "program": "dft", "known_error": "On oxides and halides that come out as metals without a U in our tests, it told rightly whether a magnet has a net moment or is an antiferromagnet in 25 of 44, and gave moments to 32 of 38 that have no magnetic order. Its competing phases and elements may have used any of our builds. Put on one zero, their energies agreed within 0.13 meV per atom in nine of ten, but about one magnetic run in fifty ended in another state."}, "notes": ["The moments are spins alone, and a site's is that within a sphere whose radius is about 0.4 of its atom's shortest bond. That holds only a third to three quarters of a 4d or 5d ion's spin.", "The values with spin–orbit coupling rest on a further run, with no atom moved and the spins started along c. All the others leave it out.", "The polarisation is averaged over about 0.1 eV.", "Without a U, r²SCAN+rVV10 can turn an insulating oxide or halide with moments into a metal.", "The magnetic orders were compared without spin–orbit coupling, which is strong on Re, and can change which is lowest.", "r²SCAN+rVV10 can give a metal moments that are too large, or that the real one lacks, and can choose the wrong order."], "caution": "Some of these results are doubtful; see the notes after them.", "structure": {"cell": {"a": 9.246, "c": 8.751}, "sites": [["Cs", "3a", 0, 0, 0], ["Re", "3b", 0, 0, 0.5], ["Cl", "18f", 0.046, 0.2235, 0.6531]], "relaxed_in": "r²SCAN+rVV10", "starting_structure": "a calculated one, made by putting other elements into a structure from the Materials Project or the Crystallography Open Database and relaxing it with the learned potential PET-OMat"}, "values": {"magnetic_order": "ferromagnetic", "kind_of_order_is_decided_in_this_method": true, "net_moment_μB_per_formula_unit": 2.0, "magnetisation_T": 0.11, "site_moments_μB": {"Re": 1.25}, "spin_polarisation_at_fermi_level_percent": 100, "whole_band_gap_of_the_insulating_spin_eV": 2.31, "with_spin_orbit": {"sizes_of_spin_moments_μB": {"Re": 1.2}, "net_spin_moment_μB_per_formula_unit": 1.94}, "without_it_on_the_same_k_points": {"sizes_of_spin_moments_μB": {"Re": 1.25}, "net_spin_moment_μB_per_formula_unit": 2.0}, "list_of_orders": [{"order": "parallel spins", "energy_meV_per_magnetic_atom": 0}, {"order": "spins opposed in 1/6 of the Re–Re pairs at 6.08 Å", "energy_meV_per_magnetic_atom": 11.9}, {"order": "spins opposed in 1/3 of the Re–Re pairs at 6.08 Å", "energy_meV_per_magnetic_atom": 31}, {"order": "spins opposed in 2/3 of the Re–Re pairs at 6.08 Å", "energy_meV_per_magnetic_atom": 45}, {"order": "spins opposed in all of the Re–Re pairs at 6.08 Å", "energy_meV_per_magnetic_atom": 108}]}, "ground_state": {"method": "r²SCAN+rVV10", "program": "dft", "energy_above_hull_meV_per_atom": 6}, "notes_on_the_results": {"notes": ["By their coarse meshes of k-points, the list's energies can be several meV off.", "This is the lowest state found from 11 collinear starts. The list's distances and energies, per Re, are from rougher runs with fewer k-points, on the structure relaxed from parallel spins. With the two compared states relaxed and with the full k-points, the best other state of short period (spins opposed in 1/3 of the pairs at 6.08 Å) lies 17.1 meV per Re higher. An order that turns over less often, as with two layers up and two down, or unevenly, as with one spin in four, lies closer to parallel spins, at +11.5 meV per Re with the full k-points, but isn't counted as the best other state. The list leaves out the state without moments, which lies at +611.", "The best other state, which lay at +31 meV per Re in the rougher runs, has relaxed into a structure that differs from the ground state's by a strain of up to 1.8% and shifts of up to 0.04 Å. A start with parallel spins that is relaxed from there reaches no clearly lower form.", "The Re ions lie on a symmetry axis and, by a rough count from the net moment, may have their d level partly filled. Uniform strains that split it led to no clearly lower state, but no run started from a Jahn–Teller distortion that alternates from ion to ion. So r²SCAN+rVV10 could have missed a gap that needs such a distortion, or an order of the orbitals or charges.", "It is a half-metal, with its gap in the minority spin.", "Spin–orbit coupling takes the ground state's density of states at the Fermi level from 0.48 to 0.35 per eV per atom."]}}